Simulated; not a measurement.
{"formula": "Sc5Ir4Pt", "space_group": "P4/mmm", "property": "electric field gradients and quadrupole couplings", "method": {"name": "r²SCAN", "program": "dft", "known_error": "These runs use's own PAW data, which differ from the ground state's."}, "notes": ["The gradients are for atoms at rest. Vzz is the tensor's principal value of largest size. A coupling is the size of eQVzz/h, for the isotope's tabulated quadrupole moment Q (Stone, IAEA, INDC(NDS)-0833, 2021). A site's number counts its element's sites in the structure's order.", "Spin–orbit coupling is left out, which can move the gradients at and beside Ir and Pt. In our tests it moved some heavy elements' by next to nothing, and Bi's in Bi₂Se₃ by over half."], "caution": "Some of these results are doubtful; see the notes after them.", "values": {"sites": {"Sc1": {"Vzz_1e21_V_per_m2": -0.92, "asymmetry": 0.0, "isotope": "45Sc", "quadrupole_coupling_size_MHz": 4.92, "highest_NQR_line_MHz": 1.05}, "Sc2": {"Vzz_1e21_V_per_m2": -0.97, "asymmetry": 0.0, "isotope": "45Sc", "quadrupole_coupling_size_MHz": 5.17, "highest_NQR_line_MHz": 1.11}, "Sc3": {"Vzz_1e21_V_per_m2": -0.69, "asymmetry": 0.0, "isotope": "45Sc", "quadrupole_coupling_size_MHz": 3.66, "highest_NQR_line_MHz": 0.785}, "Ir1": {"Vzz_1e21_V_per_m2": 9.8, "asymmetry": 0.0, "Vzz_axis": "along c", "isotope": "191Ir", "quadrupole_coupling_size_MHz": 193, "highest_NQR_line_MHz": 96.7}, "Ir2": {"Vzz_1e21_V_per_m2": 9.24, "asymmetry": 0.0, "Vzz_axis": "along c", "isotope": "191Ir", "quadrupole_coupling_size_MHz": 182, "highest_NQR_line_MHz": 91.2}, "Pt": {"Vzz_1e21_V_per_m2": null}}}, "structure": {"cell": {"a": 3.171, "c": 16.713}, "sites": [["Sc", "1a", 0, 0, 0], ["Sc", "2g", 0, 0, 0.1972], ["Sc", "2g", 0, 0, 0.3956], ["Ir", "2h", 0.5, 0.5, 0.0988], ["Ir", "2h", 0.5, 0.5, 0.2975], ["Pt", "1d", 0.5, 0.5, 0.5]], "relaxed_in": "r²SCAN", "starting_structure": "a calculated one from the Alexandria database"}, "ground_state": {"method": "r²SCAN", "program": "dft", "energy_above_hull_meV_per_atom": 8, "magnetic_order": "none"}, "notes_on_the_results": {"notes": ["In 10²¹ V/m², Vzz comes out as +0.77 (asymmetry 0.00) at Pt. That isn't given as a value, since it changes much with the k-points.", "By Löwdin's projections in the DFT code, Ir1's d orbitals hold 8.13 electrons, and dxy + dx²−y² − (dxz + dyz)/2 − dz² is −0.06, with z along the axis of Vzz; Ir2's d orbitals hold 8.12 electrons, and dxy + dx²−y² − (dxz + dyz)/2 − dz² is −0.08, with z along the axis of Vzz. These counts move charge from anions to cations, so they compare only between sites with like neighbours, and to about 0.03 electron. A positive imbalance makes Vzz more positive, but uneven p orbitals, which aren't counted, often outweigh it.", "The gradient at Ir1 and Ir2 is less sure than the known error says.", "At Sc1, Sc2 and Sc3, a coarser mesh of k-points may change the gradient by up to a quarter, or by 0.04 × 10²¹ V/m² where it is small."]}, "run_times": {"this_property": ["r²SCAN single point with electric field gradients (10 atoms, 2,352 k-points): 1.8 min on 4 vCPUs (Intel Xeon).", "r²SCAN single point with electric field gradients on a coarser k-mesh as a check (10 atoms, 1,176 k-points): 46 s on 4 vCPUs (Intel Xeon).", "r²SCAN single point (10 atoms, 484 k-points): 24 s on 4 vCPUs (AMD EPYC).", "Together these used 12 vCPU-minutes."]}}